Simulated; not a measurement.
{"formula": "SrBi2IrO6", "space_group": "P2_1/c", "property": "magnetic ground state among collinear orders", "method": {"name": "r²SCAN", "program": "The DFT code, and the DFT code for spin–orbit coupling, in r²SCAN's locally collinear form", "known_error": "On insulators without a U in our tests, it told rightly whether a magnet has a net moment or is an antiferromagnet in 124 of 135, missed measured ordered moments by 0.4 μB on average, and gave an order to 9 of 22 that really have none. Its competing phases and elements may have used one too. Put on one zero, their energies agreed within 0.13 meV per atom in nine of ten, but about one magnetic run in fifty ended in another state."}, "notes": ["The moments are spins alone, and a site's is that within a sphere whose radius is about 0.4 of its atom's shortest bond. That holds only a third to three quarters of a 4d or 5d ion's spin.", "A label such as O1 counts that element's sites, in the structure's order.", "The values with spin–orbit coupling rest on a further run, with no atom moved and the spins started along c. All the others leave it out.", "The magnetic orders were compared without spin–orbit coupling, which is strong on Ir, and can change which is lowest."], "caution": "Some of these results are doubtful; see the notes after them.", "structure": {"cell": {"a": 5.643, "b": 6.397, "c": 9.87, "beta": 123.76}, "sites": [["Sr", "2a", 0, 0, 0], ["Bi", "4e", 0.2244, 0.0568, 0.7179], ["Ir", "2d", 0.5, 0, 0.5], ["O", "4e", 0.1673, 0.0954, 0.2843], ["O", "4e", 0.1916, 0.6494, 0.0125], ["O", "4e", 0.4109, 0.2315, 0.6014]], "relaxed_in": "r²SCAN", "starting_structure": "a calculated one from the Alexandria database"}, "values": {"magnetic_order": "antiferromagnetic", "kind_of_order_is_decided_in_this_method": true, "net_moment_μB_per_formula_unit": 0.0, "site_moments_μB": {"Ir": [0.46, -0.46], "O1": [0.04, -0.04], "O3": [0.08, -0.08]}, "with_spin_orbit": {"sizes_of_spin_moments_μB": {"Ir": 0.35}}, "without_it_on_the_same_k_points": {"sizes_of_spin_moments_μB": {"Ir": 0.47}}, "list_of_orders": [{"order": "the ground state's order (spins opposed in all of the Ir–Ir pairs at 5.64 Å, none at 5.88 Å and none at 6.40 Å)", "energy_meV_per_magnetic_atom": -2.1}, {"order": "spins opposed in none of the Ir–Ir pairs at 5.64 Å, half at 5.88 Å and all at 6.40 Å", "energy_meV_per_magnetic_atom": -1.1}, {"order": "parallel spins", "energy_meV_per_magnetic_atom": 0}, {"order": "spins opposed in none of the Ir–Ir pairs at 5.64 Å, half at 5.88 Å and none at 6.40 Å", "energy_meV_per_magnetic_atom": 0.5}]}, "ground_state": {"method": "r²SCAN", "program": "The DFT code, and the DFT code for spin–orbit coupling, in r²SCAN's locally collinear form", "energy_above_hull_meV_per_atom": 65}, "notes_on_the_results": {"notes": ["By their coarse meshes of k-points, the list's energies can be several meV off.", "Spins are opposed in all of the Ir–Ir pairs at 5.64 Å and in none at 5.88 Å. The spins form alternating (100) layers, 4.7 Å apart.", "This is the lowest state found from nine collinear starts. The list's distances and energies, per Ir, are from rougher runs with fewer k-points, on the structure relaxed from parallel spins. With the full k-points, and relaxed only where that promised a gain, this state lies 2.1 meV per Ir below parallel spins. Relaxing this order promised next to no gain, so its structure is the one to which the parallel start relaxed. The list leaves out further states, from +1.3 up.", "Without a U, the gap in r²SCAN of a compound with moments on an open d shell can be several times too narrow.", "The two runs' gaps are 0.33 eV with the coupling and 0.37 eV without it. The gap with the coupling is given as it stands, so its difference from the ground state's own gap includes the change of PAW data. With the coupling, single spins ended up to 15° from their starting order and axis, so its changes include that. The spins' common axis was held where it started, and another may be lower in energy.", "With spin–orbit coupling, Ir's spin density can point many ways within each atom, and r²SCAN has no unique form for that. The run with it takes the locally collinear form, which follows the spin's direction at each point. The gap and Ir's spin can depend strongly on that choice, and on the code. The projected form, which is the DFT code's default and takes only the spin along one axis, tends to give narrower gaps, and the multicollinear form wider ones. None is known to be the most accurate.", "The integral of the spin density's size, whatever its direction, is 1.00 μB per formula unit with the coupling and 1.04 without it."]}}